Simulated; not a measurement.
{"formula": "Li3Ir2Ga3", "space_group": "R3m", "property": "optical response and colour of a metal", "method": {"name": "r²SCAN", "program": "dft", "known_error": "In our tests on 21 metals, its reflectance near 633 nm missed the measured one by 4 percentage points in the median, but by 19 to 28 in copper, TiN and AuAl₂, and in an earlier test by 38 in VN."}, "notes": ["The spectrum is that of independent particles, without local fields or spin–orbit coupling. The free electrons' damping isn't calculated, but taken as 0.1 eV. The transitions between bands are smeared by 0.1 eV, and their lifetimes, which would smooth peaks and dips, are left out.", "A reflectance is a flat surface's at normal incidence, and the colour is that of its mirror reflection in daylight. They and ε are means over polarisations. The film is free-standing and has that mean ε, and the sunlight is AM1.5G. The sphere is far smaller than the wavelength, and a value for a range is a mean over photon energy.", "The lowest plasmon is taken as the first energy at which ε₁ rises through zero with an ε₂ under 2, or under 5 if that zero is sharp. The strongest peak of energy loss can lie far higher. Over 8 eV ε₁ often grazes zero, so the plasmon can be many eV wide, and another zero could have counted. Its energy hasn't been tested against measurement."], "values": {"unscreened_plasma_energy_of_free_electrons_eV": 5.53, "least_unscreened_plasma_energy_over_polarisations_eV": 3.79, "polarisation_of_plasmon_and_onset": "across c", "lowest_plasmon_eV": 14.89, "interband_onset_eV": null, "reflectance_percent": {"450 nm": 54, "550 nm": 58, "633 nm": 65, "650 nm": 67}, "permittivity_at_633_nm": {"ε1": -9.4, "ε2": 12}, "interband_ε2": {"0.5 eV": 127, "0.75 eV": 55, "1 eV": 33, "1.25 eV": 25, "1.5 eV": 17, "2 eV": 11, "3 eV": 8.9, "5 eV": 4.6}, "plasmonic_quality_−ε1/ε2_at_633_nm": 0.81, "colour_CIELAB": {"L*": 81, "a*": 2, "b*": 4, "C*": 5}, "sunlight_absorbed_by_an_opaque_piece_percent": 30, "daylight_through_a_10_nm_film_percent": 33, "width_of_hyperbolic_range_eV": 0.0, "absorption_of_a_small_sphere_in_water_um2_per_um3": {"400 to 700 nm": 23, "700 to 1350 nm": 3.7}, "mean_interband_ε2_from_800_to_2500_nm": 43}, "structure": {"cell": {"a": 4.236, "c": 20.843}, "sites": [["Li", "3a", 0, 0, 0], ["Li", "3a", 0, 0, 0.128], ["Li", "3a", 0, 0, 0.4993], ["Ir", "3a", 0, 0, 0.2544], ["Ir", "3a", 0, 0, 0.7455], ["Ga", "3a", 0, 0, 0.3795], ["Ga", "3a", 0, 0, 0.6224], ["Ga", "3a", 0, 0, 0.8697]], "relaxed_in": "r²SCAN", "starting_structure": "a guess, made by putting other elements into another crystal's structure, and relaxing or resizing it with learned potentials"}, "ground_state": {"method": "r²SCAN", "program": "dft", "energy_above_hull_meV_per_atom": 0, "magnetic_order": "none"}, "notes_on_the_results": {"notes": ["The free electrons' plasma energy is 5.53 eV (6.2 across c and 3.8 along c). The plasmon is given for light polarised across c, where the crystal conducts best. That polarisation's ε₁ first rises through zero at 5.46 eV, but with an ε₂ of 3.8 that is too damped to count as a plasmon. With such a loss a zero counts only if its width is under a fifth of its energy, and this one's width is 2.36 eV. The lowest zero that is sharp, or has little loss, is the plasmon at 14.89 eV.", "For light polarised across c, the ε₂ of the transitions between bands is already over 1 at 0.3 eV, the lowest energy that is looked at, so no onset is given. A clear window, in which it stays under 1 just above the plasmon, is looked for only where the plasmon lies under 5 eV.", "At 633 nm, depending on the polarisation, it reflects 68% across c and 59% along c, a contrast of 9 points.", "The absorption of a small sphere of it in water has no strong, clear peak between 0.5 and 5 eV, but rises to 78 μm² per μm³ by 5 eV. The sphere's plasmon needs ε₁ near −3.5 and a small ε₂.", "From 7.38 eV to 7.64 eV, ε₁ is negative for one polarisation and positive for another, and that is the widest of several such stretches. But to count as hyperbolic it has to be larger in size than ε₂ in both, and no such range is 0.05 eV wide. Within that stretch it comes nearest at 7.47 eV, where ε is 0.60 + 7.0i across c and −0.68 + 7.9i along c."]}, "run_times": {"this_property": ["r²SCAN single point with independent-particle optics (8 atoms, 500 k-points, 87 bands, k·p interpolation between the k-points): 72 s on 4 vCPUs (Intel Xeon)."]}}